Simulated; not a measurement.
{"formula": "ZnPdRh2O6", "space_group": "Cmmm", "property": "magnetic ground state among collinear orders", "method": {"name": "r²SCAN", "program": "dft", "known_error": "On oxides and halides that come out as metals without a U in our tests, it told rightly whether a magnet has a net moment or is an antiferromagnet in 25 of 44, and gave moments to 32 of 38 that have no magnetic order. Its competing phases and elements may have used any of our builds. Put on one zero, their energies agreed within 0.13 meV per atom in nine of ten, but about one magnetic run in fifty ended in another state."}, "notes": ["The moments are spins alone, and a site's is that within a sphere whose radius is about 0.4 of its atom's shortest bond. That holds only a third to three quarters of a 4d or 5d ion's spin.", "A label such as O1 counts that element's sites, in the structure's order.", "Without a U, r²SCAN can turn an insulating oxide or halide with moments into a metal.", "r²SCAN can give a metal moments that are too large, or that the real one lacks, and can choose the wrong order."], "caution": "Some of these results are doubtful; see the notes after them.", "structure": {"cell": {"a": 7.139, "b": 9.954, "c": 3.087}, "sites": [["Zn", "2a", 0, 0, 0], ["Pd", "2b", 0.5, 0, 0], ["Rh", "4f", 0.25, 0.25, 0.5], ["O", "4j", 0, 0.1491, 0.5], ["O", "8p", 0.1972, 0.3666, 0]], "relaxed_in": "r²SCAN", "starting_structure": "a calculated one from the Open Quantum Materials Database"}, "values": {"magnetic_order": "ferromagnetic", "kind_of_order_is_decided_in_this_method": true, "net_moment_μB_per_formula_unit": 1.67, "magnetisation_T": 0.18, "site_moments_μB": {"Pd": 0.06, "Rh": 0.38, "O1": 0.1, "O2": 0.1}, "spin_polarisation_at_fermi_level_percent": -78, "list_of_orders": [{"order": "parallel spins", "energy_meV_per_magnetic_atom": 0}, {"order": "spins opposed in none of the Rh–Rh pairs at 3.09 Å, none at 3.57 Å and all at 4.98 Å", "energy_meV_per_magnetic_atom": 10.8}, {"order": "spins opposed in none of the Rh–Rh pairs at 3.09 Å, half at 3.57 Å and half at 4.98 Å", "energy_meV_per_magnetic_atom": 11.8}, {"order": "spins opposed in none of the Rh–Rh pairs at 3.09 Å, all at 3.57 Å and all at 4.98 Å", "energy_meV_per_magnetic_atom": 23}, {"order": "spins opposed in all of the Rh–Rh pairs at 3.09 Å, all at 3.57 Å and none at 4.98 Å (0.2 μB on Rh)", "energy_meV_per_magnetic_atom": 38}]}, "ground_state": {"method": "r²SCAN", "program": "dft", "energy_above_hull_meV_per_atom": 72}, "notes_on_the_results": {"notes": ["By their coarse meshes of k-points, the list's energies can be several meV off.", "The polarisation is averaged over about 0.1 eV, and is negative since it favours the minority spin.", "This is the lowest state found from 12 collinear starts. The list's distances and energies, per Rh, are from rougher runs with fewer k-points, on the structure relaxed from parallel spins. With the two compared states relaxed and with the full k-points, the best other state of short period lies 11.6 meV per Rh higher. An order that turns over less often, as with two layers up and two down, or unevenly, as with one spin in four, lies closer to parallel spins, at +9.6 meV per Rh with the full k-points, but isn't counted as the best other state. The list leaves out further states, from +31 up.", "The ground state leaves out spin–orbit coupling, which is strong on Rh, and can change or remove the moments, and with them the order and any gap."]}}